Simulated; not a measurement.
{"formula": "V2CrIr9", "space_group": "P4/mmm", "property": "orbital make-up of the electronic states", "method": {"name": "r²SCAN, with Löwdin's projections of the states", "program": "our DFT code", "known_error": "In our tests on 61 crystals, our DFT code and VASP agreed within 0.05 eV on a centre and 1 point on a share nine times in ten, but another choice of orbitals often changes a share by 10 to 60% of itself, and typically moves a centre by 0.1 eV, or by 0.3 for an early metal's d and 0.7 for a metal's p."}, "notes": ["Our DFT code projects the states on free atoms' orbitals, made orthogonal by Löwdin's method, and our own script averages over energy, so counts and shares are approximate.", "A shell's centre is the mean energy of the middle 80% of its filled states, over all its element's atoms, and its marks are the means around their 10% and 90% points. Its count includes its share of the bonds, so a formally empty shell has one too.", "Energies are from the Fermi level, and states are counted down to −12 eV, or −17 for V 3d and Cr 3d. A shell may have gaps between its marks, so its centre is a mean and needn't be a level. Weight in a distant band can pull a mark far out, and the centre too.", "Densities of states are of both spins, and are converged to about 5%, except beside narrow peaks and in dips. Those at the Fermi level are averaged over about 0.1 eV, so beside a steep edge they take in its tail.", "The rest of the states lies in shells that aren't named, such as most elements' outer s, or in no orbital, as between the atoms. Most metals' empty p shells aren't projected on, so their neighbours' counts and shares take in part of that weight.", "These states are calculated without spin–orbit coupling, which would split Ir 5d.", "The remaining notes are on the crystal's structure and ground state.", "r²SCAN puts the magnetic metals Cr, Fe and Co too low in energy beside many of their compounds, so one that has been made can seem unstable, most of all where that element is among its competing phases.", "r²SCAN can give a metal moments that are too large, or that the real one lacks, and can choose the wrong order."], "structure": {"cell": {"a": 3.811, "c": 11.424}, "sites": [["V", "2g", 0, 0, 0.3317], ["Cr", "1a", 0, 0, 0], ["Ir", "1c", 0.5, 0.5, 0], ["Ir", "2e", 0, 0.5, 0.5], ["Ir", "2h", 0.5, 0.5, 0.3338], ["Ir", "4i", 0, 0.5, 0.1682]], "relaxed_in": "r²SCAN", "starting_structure": "a calculated one from the Alexandria database"}, "values": {"filled_shells": {"V 3d": {"electrons_per_atom": 3.8, "centre_eV": -2.64, "lower_mark_eV": -6.0, "upper_mark_eV": -0.6}, "Cr 3d": {"electrons_per_atom": 5.0, "centre_eV": -2.43, "lower_mark_eV": -5.7, "upper_mark_eV": -0.5}, "Ir 5d": {"electrons_per_atom": 7.9, "centre_eV": -3.72, "lower_mark_eV": -6.4, "upper_mark_eV": -1.0}}, "states_at_the_fermi_level_per_eV_per_atom": 0.64, "mean_states_per_eV_per_atom_in_ranges_from_the_fermi_level": {"−1.5 to 0 eV": 0.97, "−0.3 to 0 eV": 0.67, "0 to 0.3 eV": 0.59, "0 to 1.5 eV": 0.95}, "shares_at_the_fermi_level_percent": {"Ir 5d": 60, "V 3d": 19, "Cr 3d": 14, "the rest": 7}, "states_at_the_fermi_level_per_eV_per_atom_of_its_element": {"V 3d": 0.72, "Cr 3d": 1.07, "Ir 5d": 0.52}}, "ground_state": {"method": "r²SCAN", "program": "our DFT code", "energy_above_hull_meV_per_atom": 19, "magnetic_order": "ferromagnetic"}, "notes_on_the_results": {"notes": ["Within 1.5 eV of the Fermi level the density of states, per eV and atom and averaged over about 0.1 eV, is highest (1.42) at the upper end of that range. Within 1.5 eV of the Fermi level it is lowest (0.57) at +0.25 eV."]}, "run_times": {"this_property": ["Our DFT code, r²SCAN single point with density of states (12 atoms, 243 k-points, 1,734-point k-mesh for the density of states, spin-polarised): 34 s on 16 vCPUs (AMD EPYC)."]}}